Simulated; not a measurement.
{"material": "amorphous SiO₂/largely crystalline HfO₂ with an oxide layer of 75% Dy and 25% Ta", "family": "dipole layers between amorphous silica and largely crystalline hafnia", "design": {"dopant": "Dy", "codopant": "Ta", "share": 25}, "added_cations_1e14_per_cm2": {"Dy": 5.44, "Ta": 1.81}, "method": "Learned potentials made this structure. NEP89 quenched the two films, and PET-MAD relaxed them, and then, with every mass set to 25 u, melted the middle of the stack at 5000 K, held it at 3200 K for 4.5 ps, cooled it to 1400 K in 9 ps and then to 100 K, and relaxed it. r²SCAN in our DFT code at 500 eV (PAW, Γ point, dipole correction) then relaxed it for up to 12 steps, towards 0.12 eV/Å. Atoms tagged 0 stayed where the potentials put them, and those tagged 2 moved as one body. The undoped stacks' and crystalline oxides' values were calculated beforehand in our DFT code, with the same PAW files. A threshold shift is the vacuum step of a blank, which is the same stack with a layer of HfO₂, less this stack's. The learned potential is poor for open 4f shells, so it melted Y in place of Dy, and only the DFT relaxation tells the two apart. There Dy is trivalent, with its 4f electrons held in the core, so their levels are left out of the gap.", "check_against_measurements": "This method missed its check: for six elements, differences between mean shifts were 0.32 V off, where 0.25 was allowed and predicting no change gives 0.44. That supports a large change's direction, and not its size. The other quantities are unchecked. Measured with Dy alone, in other stacks: about −0.25 V from a 1 nm cap, of which an unknown share reached the interface (Van Elshocht et al., Journal of Vacuum Science and Technology B 27, 209, 2009).", "limits": "There is no silicon channel, gate metal or fixed charge, and the layer was put at the interface by hand. The potentials have no explicit long-range electrostatics. PET-MAD's energies favour large dipoles more than r²SCAN's do, so it probably exaggerates differences between layers. The slab's free faces can set its gap. The melt's height is fixed by an assumed volume for each oxide, which the added thickness mostly repeats.", "note": "This is one small glass. Its step scatters from glass to glass by 0.6 to 1.2 V, depending on the layer, so only the mean of many is a prediction. A state's shares are as our DFT code divides it among the atoms, and another division would give other shares.", "caution": "Some of these results are doubtful; see the notes after them.", "zero_of_the_shifts": "The blank only adds HfO₂ to HfO₂, which should shift nothing, yet its vacuum step lies 0.26 ± 0.05 V from that of the stack with no layer, for an unknown cause. So the zero of these shifts is unsure by about that much, and those from the blank were mostly more negative than the measured ones.", "threshold_shift_of_all_cells_V": {"mean": -0.302, "standard_error": 0.072, "cells": 127, "mean_from_the_stack_with_no_layer": -0.039}, "r2SCAN": {"vacuum_step_hafnia_less_silica_eV": 0.353, "slab_gap_eV": 3.721, "highest_filled_state_shares": {"Si": 0.0, "O": 0.95, "Hf": 0.05, "Dy": 0.0, "Ta": 0.0}, "lowest_empty_state_shares": {"Si": 0.2, "O": 0.71, "Hf": 0.01, "Dy": 0.08, "Ta": 0.01}, "threshold_shift_V": -2.375, "largest_force_left_eV_per_angstrom": 0.087, "dopants": {"Dy": {"effective_coordination_number": 5.04, "oxygen_bond_angstrom": 2.238, "share_of_its_oxygens_on_Si": 0.65, "share_of_its_oxygens_on_Hf": 0.38}, "Ta": {"effective_coordination_number": 5.4, "oxygen_bond_angstrom": 1.967, "share_of_its_oxygens_on_Si": 0.18, "share_of_its_oxygens_on_Hf": 0.64}}, "Si_O_Si_bridges": 40, "oxygens_on_one_Si": 16, "O_O_bonds": 0}, "structure_from_the_learned_potentials": {"cell_angstrom": [10.5, 10.5, 29.0], "elements": "Si O O Si O O Si O O O O O O O O O O O Si Si O Si O O O O Si Si O O Si O O Si Si O Si O Si Si O O O O Si Si O O O O O O O Si Si O O O Si Si Si O O Si O O O Si O O O Si O Hf Hf O Hf O O O Hf O O Hf O O O O O O Hf Hf Hf O O O O Hf O Hf Hf O O Hf Hf O O Hf O Hf Hf O Hf O Hf O Hf O O O O O Hf O O Hf O O O Hf O O O O O O O O O O O Hf O Hf O O O O Dy O Dy O Dy Dy O O O Dy O O O Ta Dy O O Ta", "tags": "1101100101110010011011110110010001000101000001111001001000110110100010101112221221122122211212112222111212211222211211112211221211212112212211121111111111111111111111", "positions_angstrom": [[1.295, 8.923, 15.146], [3.311, 6.586, 9.709], [6.627, 9.704, 5.269], [8.914, 3.106, 15.053], [9.142, 8.518, 12.745], [6.718, 4.893, 7.463], [4.509, 2.993, 8.176], [5.881, 2.949, 9.047], [7.6, 8.615, 7.56], [8.871, 4.144, 13.84], [4.909, 9.89, 15.7], [7.028, 9.835, 10.032], [5.556, 5.339, 5.125], [1.045, 4.351, 5.786], [3.663, 10.088, 9.831], [8.348, 3.036, 8.126], [1.243, 9.675, 5.4], [7.514, 4.673, 10.103], [1.964, 6.208, 10.547], [0.204, 8.68, 6.176], [2.513, 5.86, 14.618], [7.039, 1.425, 13.449], [2.498, 6.366, 12.094], [0.867, 7.322, 10.06], [4.457, 6.346, 7.245], [7.295, 10.296, 13.478], [1.709, 6.696, 13.504], [7.862, 9.688, 6.346], [9.864, 2.401, 6.089], [1.456, 4.672, 10.303], [4.021, 10.445, 8.285], [7.293, 3.114, 5.678], [2.915, 6.08, 5.152], [1.11, 3.096, 9.774], [3.371, 5.82, 8.308], [4.822, 3.277, 6.596], [7.117, 3.914, 8.706], [9.244, 8.79, 9.77], [1.555, 5.878, 6.042], [7.097, 6.104, 10.924], [3.652, 4.265, 8.725], [3.831, 10.454, 5.165], [1.917, 5.953, 7.623], [3.85, 1.557, 8.375], [6.113, 4.17, 6.124], [2.418, 0.338, 10.676], [5.847, 5.937, 11.865], [7.965, 1.834, 12.137], [7.516, 8.117, 16.834], [1.891, 1.73, 6.018], [5.171, 9.845, 7.304], [2.144, 1.914, 10.237], [8.015, 0.734, 6.834], [0.844, 2.901, 6.522], [9.165, 6.957, 13.13], [9.223, 9.119, 5.668], [2.683, 10.059, 7.45], [0.941, 3.118, 8.136], [0.348, 8.732, 9.403], [7.661, 8.639, 9.192], [2.395, 0.167, 5.963], [8.468, 6.89, 14.571], [5.51, 1.771, 13.253], [8.362, 2.306, 6.655], [1.032, 9.977, 10.208], [4.749, 7.971, 5.246], [0.517, 7.113, 5.784], [4.431, 6.442, 5.631], [7.119, 7.205, 9.754], [0.293, 8.938, 7.783], [10.238, 2.753, 10.515], [5.069, 9.499, 5.705], [5.249, 0.387, 20.286], [5.913, 2.349, 19.733], [5.851, 8.937, 19.832], [3.598, 9.087, 22.055], [4.716, 7.339, 22.344], [6.08, 0.336, 23.816], [10.192, 2.087, 18.21], [3.597, 5.592, 22.056], [4.713, 0.338, 22.341], [8.588, 3.824, 16.457], [6.172, 4.094, 17.871], [7.379, 9.081, 23.445], [3.598, 2.09, 22.054], [10.209, 7.261, 20.16], [8.848, 5.585, 22.056], [6.125, 2.082, 21.858], [8.523, 0.332, 23.867], [10.239, 9.084, 18.298], [6.07, 5.574, 19.605], [2.13, 9.086, 23.449], [8.666, 7.642, 18.705], [3.274, 3.84, 23.868], [10.496, 9.845, 14.849], [4.825, 3.979, 20.247], [8.523, 3.83, 23.866], [4.713, 3.84, 22.342], [8.528, 7.334, 23.873], [7.376, 2.081, 23.442], [3.691, 0.43, 17.284], [4.78, 7.262, 20.268], [9.048, 0.28, 16.663], [2.128, 2.088, 23.444], [0.4, 0.979, 16.263], [0.832, 3.838, 23.818], [8.85, 9.081, 22.055], [8.972, 0.373, 18.647], [5.649, 6.641, 17.766], [9.967, 7.333, 22.347], [9.963, 3.833, 22.342], [0.879, 9.077, 21.864], [7.378, 5.582, 23.445], [2.122, 3.623, 19.682], [1.126, 8.891, 19.7], [3.28, 7.34, 23.875], [4.616, 3.537, 16.709], [1.941, 1.586, 17.478], [10.36, 0.334, 20.198], [5.7, 7.23, 14.936], [6.126, 9.08, 21.86], [6.086, 7.334, 23.818], [1.335, 1.825, 19.455], [10.043, 4.034, 20.093], [6.082, 3.836, 23.816], [2.128, 5.588, 23.448], [7.262, 7.247, 20.01], [0.875, 2.082, 21.86], [7.366, 4.001, 20.076], [8.663, 3.722, 18.586], [6.126, 5.583, 21.86], [1.952, 8.297, 13.792], [0.876, 5.582, 21.862], [4.654, 1.94, 18.152], [3.896, 1.881, 15.719], [3.274, 0.339, 23.866], [8.847, 2.081, 22.052], [2.179, 10.149, 15.806], [0.836, 7.333, 23.823], [0.832, 0.338, 23.817], [7.688, 9.497, 19.177], [1.089, 5.276, 19.745], [2.053, 7.16, 18.846], [9.964, 0.332, 22.342], [0.858, 7.639, 16.041], [10.393, 2.4, 15.08], [7.648, 1.854, 18.79], [4.855, 9.383, 18.126], [8.926, 3.745, 11.773], [2.359, 10.436, 19.252], [7.254, 5.711, 16.175], [3.24, 4.898, 17.085], [3.986, 0.531, 14.0], [4.681, 5.79, 13.731], [5.528, 4.479, 15.175], [7.73, 1.999, 14.798], [3.443, 7.674, 16.535], [8.382, 9.163, 15.074], [8.353, 5.743, 18.161], [8.476, 6.112, 11.859], [2.742, 0.273, 12.228], [2.066, 6.372, 16.998], [8.495, 10.214, 11.551], [0.635, 5.347, 17.768], [0.174, 6.333, 13.176], [5.263, 8.129, 16.589]]}, "structure_after_r2SCAN": {"cell_angstrom": [10.5, 10.5, 29.0], "elements": "Si O O Si O O Si O O O O O O O O O O O Si Si O Si O O O O Si Si O O Si O O Si Si O Si O Si Si O O O O Si Si O O O O O O O Si Si O O O Si Si Si O O Si O O O Si O O O Si O Hf Hf O Hf O O O Hf O O Hf O O O O O O Hf Hf Hf O O O O Hf O Hf Hf O O Hf Hf O O Hf O Hf Hf O Hf O Hf O Hf O O O O O Hf O O Hf O O O Hf O O O O O O O O O O O Hf O Hf O O O O Dy O Dy O Dy Dy O O O Dy O O O Ta Dy O O Ta", "tags": "1101100101110010011011110110010001000101000001111001001000110110100010101112221221122122211212112222111212211222211211112211221211212112212211121111111111111111111111", "positions_angstrom": [[0.99, 9.231, 14.847], [3.231, 6.558, 9.717], [6.627, 9.704, 5.269], [8.538, 3.388, 14.806], [8.966, 8.763, 12.547], [6.718, 4.893, 7.463], [4.509, 2.993, 8.176], [5.885, 2.946, 9.034], [7.6, 8.615, 7.56], [8.46, 4.457, 13.621], [4.709, 10.205, 15.44], [7.058, 10.036, 9.907], [5.556, 5.339, 5.125], [1.045, 4.351, 5.786], [3.615, 10.073, 9.816], [8.348, 3.036, 8.126], [1.243, 9.675, 5.4], [7.471, 4.792, 10.029], [1.849, 6.189, 10.502], [0.204, 8.68, 6.176], [2.124, 6.078, 14.551], [6.832, 1.736, 13.094], [2.294, 6.415, 12.058], [0.758, 7.28, 9.982], [4.457, 6.346, 7.245], [7.168, 10.622, 13.121], [1.391, 6.887, 13.379], [7.862, 9.688, 6.346], [9.864, 2.401, 6.089], [1.318, 4.642, 10.315], [4.021, 10.445, 8.285], [7.293, 3.114, 5.678], [2.915, 6.08, 5.152], [1.029, 3.042, 9.771], [3.371, 5.82, 8.308], [4.822, 3.277, 6.596], [7.117, 3.914, 8.706], [9.172, 8.78, 9.738], [1.555, 5.878, 6.042], [6.886, 6.206, 10.812], [3.652, 4.265, 8.725], [3.831, 10.454, 5.165], [1.917, 5.953, 7.623], [3.85, 1.557, 8.375], [6.113, 4.17, 6.124], [2.337, 0.32, 10.622], [5.596, 5.969, 11.668], [7.86, 2.202, 11.886], [7.158, 8.409, 16.534], [1.891, 1.73, 6.018], [5.171, 9.845, 7.304], [2.11, 1.898, 10.174], [8.015, 0.734, 6.834], [0.844, 2.901, 6.522], [8.917, 7.213, 12.957], [9.223, 9.119, 5.668], [2.683, 10.059, 7.45], [0.941, 3.118, 8.136], [0.262, 8.714, 9.39], [7.595, 8.725, 9.187], [2.395, 0.167, 5.963], [8.203, 7.181, 14.38], [5.3, 2.027, 12.829], [8.362, 2.306, 6.655], [0.956, 9.97, 10.152], [4.749, 7.971, 5.246], [0.517, 7.113, 5.784], [4.431, 6.442, 5.631], [6.878, 7.355, 9.689], [0.293, 8.938, 7.783], [10.166, 2.634, 10.496], [5.069, 9.499, 5.705], [4.854, 0.674, 19.969], [5.557, 2.632, 19.452], [5.474, 9.23, 19.526], [3.195, 9.38, 21.74], [4.312, 7.632, 22.029], [5.677, 0.629, 23.501], [9.829, 2.366, 17.868], [3.193, 5.886, 21.741], [4.31, 0.631, 22.026], [8.222, 4.102, 16.198], [5.85, 4.392, 17.585], [6.976, 9.374, 23.13], [3.195, 2.383, 21.739], [9.825, 7.561, 19.849], [8.445, 5.878, 21.741], [5.721, 2.375, 21.543], [8.12, 0.625, 23.552], [9.856, 9.377, 17.983], [5.676, 5.869, 19.324], [1.727, 9.379, 23.134], [8.29, 7.93, 18.419], [2.871, 4.133, 23.553], [10.219, 10.19, 14.516], [4.44, 4.257, 19.921], [8.12, 4.123, 23.551], [4.31, 4.134, 22.027], [8.125, 7.627, 23.558], [6.972, 2.374, 23.127], [3.324, 0.724, 17.043], [4.394, 7.552, 19.949], [8.728, 0.57, 16.328], [1.724, 2.381, 23.129], [0.083, 1.301, 15.965], [0.428, 4.131, 23.503], [8.446, 9.374, 21.74], [8.597, 0.657, 18.316], [5.321, 6.931, 17.461], [9.564, 7.626, 22.032], [9.56, 4.126, 22.028], [0.475, 9.37, 21.55], [6.975, 5.876, 23.13], [1.734, 3.924, 19.391], [0.734, 9.19, 19.393], [2.876, 7.633, 23.56], [4.265, 3.836, 16.478], [1.6, 1.905, 17.196], [9.961, 0.634, 19.879], [5.372, 7.496, 14.625], [5.723, 9.373, 21.546], [5.683, 7.627, 23.503], [0.924, 2.139, 19.173], [9.679, 4.308, 19.777], [5.678, 4.13, 23.501], [1.724, 5.882, 23.133], [6.881, 7.544, 19.714], [0.471, 2.375, 21.545], [6.988, 4.295, 19.8], [8.27, 4.01, 18.308], [5.722, 5.876, 21.545], [1.609, 8.495, 13.517], [0.473, 5.875, 21.547], [4.324, 2.224, 17.855], [3.544, 2.201, 15.441], [2.87, 0.632, 23.551], [8.444, 2.374, 21.737], [1.887, 10.43, 15.533], [0.433, 7.626, 23.508], [0.429, 0.631, 23.502], [7.296, 9.797, 18.84], [0.714, 5.577, 19.44], [1.671, 7.481, 18.553], [9.56, 0.625, 22.028], [0.512, 7.969, 15.752], [10.029, 2.701, 14.756], [7.282, 2.141, 18.497], [4.451, 9.64, 17.831], [9.002, 4.043, 11.652], [1.965, 10.738, 18.943], [6.9, 5.997, 15.914], [2.935, 5.221, 16.917], [3.848, 0.849, 13.807], [4.371, 6.02, 13.494], [5.184, 4.732, 14.926], [7.366, 2.284, 14.526], [3.115, 7.975, 16.216], [8.093, 9.465, 14.814], [8.006, 6.036, 17.868], [8.242, 6.343, 11.717], [2.552, 0.279, 12.176], [1.725, 6.658, 16.704], [8.552, 10.563, 11.368], [0.29, 5.645, 17.449], [-0.109, 6.476, 12.951], [4.933, 8.415, 16.291]]}, "notes_on_the_results": {"known_limit": "Where our DFT code holds a lanthanide's 4f shell in the core, it uses pslibrary's PAW files with an added f projector. That projector was set by agreement with VASP, so a repeat in VASP isn't wholly independent. "}, "run_times": ["melt and quench of 2 cells with the learned potential PET-MAD, 64 runs (166 atoms): 2,088 to 6,981 s each on 4 vCPUs (AMD EPYC, Intel Xeon).", "r²SCAN relaxation in our DFT code, 127 runs (166 atoms): 126 to 1,321 s each on 16 vCPUs (AMD EPYC, Intel Xeon).", "HSE06 single point in our DFT code, 4 runs (166 atoms): 553 to 970 s each on 16 vCPUs (AMD EPYC, Intel Xeon)."]}